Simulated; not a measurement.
{"material": "amorphous SiO₂/largely crystalline HfO₂ with an oxide layer of 75% Ag and 25% Sr", "family": "dipole layers between amorphous silica and largely crystalline hafnia", "design": {"dopant": "Ag", "codopant": "Sr", "share": 25}, "added_cations_1e14_per_cm2": {"Ag": 5.44, "Sr": 1.81}, "method": "Learned potentials made this structure. NEP89 quenched the two films, and PET-MAD relaxed them, and then, with every mass set to 25 u, melted the middle of the stack at 5000 K, held it at 3200 K for 4.5 ps, cooled it to 1400 K in 9 ps and then to 100 K, and relaxed it. r²SCAN at 500 eV (PAW, Γ point, dipole correction) then relaxed it for up to 12 steps, towards 0.12 eV/Å. Atoms tagged 0 stayed where the potentials put them, and those tagged 2 moved as one body. The undoped stacks' and crystalline oxides' values were calculated beforehand in the DFT code, with the same PAW files. A threshold shift is the vacuum step of a blank, which is the same stack with a layer of HfO₂, less this stack's.", "check_against_measurements": "This method missed its check: for six elements, differences between mean shifts were 0.32 V off, where 0.25 was allowed and predicting no change gives 0.44. That supports a large change's direction, and not its size. The other quantities are unchecked. No measured shift was compared for Ag. Measured with Sr alone, in other stacks: the most negative of five caps of unknown dose (Kirsch et al., Applied Physics Letters, 2008), whose shifts were 0.25 to 0.6 V in size (Sivasubramani et al., VLSI Symposium 2007).", "limits": "There is no silicon channel, gate metal or fixed charge, and the layer was put at the interface by hand. The potentials have no explicit long-range electrostatics. PET-MAD's energies favour large dipoles more than r²SCAN's do, so it probably exaggerates differences between layers. The slab's free faces can set its gap. The melt's height is fixed by an assumed volume for each oxide, which the added thickness mostly repeats.", "note": "This is one small glass. Its step scatters from glass to glass by 0.6 to 1.2 V, depending on the layer, so only the mean of many is a prediction. A state's shares are as the DFT code divides it among the atoms, and another division would give other shares.", "zero_of_the_shifts": "The blank only adds HfO₂ to HfO₂, which should shift nothing, yet its vacuum step lies 0.26 ± 0.05 V from that of the stack with no layer, for an unknown cause. So the zero of these shifts is unsure by about that much, and those from the blank were mostly more negative than the measured ones.", "threshold_shift_of_all_cells_V": {"mean": -1.051, "standard_error": 0.075, "cells": 123, "mean_from_the_stack_with_no_layer": -0.787}, "r2SCAN": {"vacuum_step_hafnia_less_silica_eV": -1.442, "slab_gap_eV": 2.167, "highest_filled_state_shares": {"O": 0.6, "Si": 0.03, "Hf": 0.0, "Ag": 0.37, "Sr": 0.0}, "lowest_empty_state_shares": {"O": 0.4, "Si": 0.02, "Hf": 0.04, "Ag": 0.53, "Sr": 0.01}, "threshold_shift_V": -0.26, "largest_force_left_eV_per_angstrom": 0.284, "dopants": {"Ag": {"effective_coordination_number": 2.81, "oxygen_bond_angstrom": 2.274, "share_of_its_oxygens_on_Si": 0.6, "share_of_its_oxygens_on_Hf": 0.53}, "Sr": {"effective_coordination_number": 6.66, "oxygen_bond_angstrom": 2.572, "share_of_its_oxygens_on_Si": 0.45, "share_of_its_oxygens_on_Hf": 0.73}}, "Si_O_Si_bridges": 43, "oxygens_on_one_Si": 10, "O_O_bonds": 0}, "structure_from_the_learned_potentials": {"cell_angstrom": [10.5, 10.5, 28.0], "elements": "O O O O O Si Si Si Si O Si Si O O O O O O O O Si Si O O Si Si O O O O Si O O Si Si O O Si O O Si Si Si Si O Si O O O O O O Si Si O O O Si O O O O O Si O O O O O Si O O Hf O Hf Hf Hf Hf O O O O O O O O O O O Hf O O O O O O O O O O O O O O Hf Hf Hf O O O O O Hf Hf Hf O O O O O Hf Hf Hf Hf Hf Hf O Hf O Hf Hf O O O O O Hf Hf O O Hf O O O Ag Sr Ag Ag O O Ag O Sr Ag Ag O O", "tags": "0110100111100100111001010110001111000011111110111000011100000000001110012211112111212112212221211212122112122121212112121221222211221111212221121111111111111", "positions_angstrom": [[1.5, 6.109, 8.407], [7.953, 4.696, 14.818], [1.695, 1.686, 12.593], [9.453, 1.032, 5.08], [10.198, 8.028, 11.812], [4.208, 8.184, 6.085], [9.647, 2.476, 5.875], [9.397, 6.654, 11.34], [1.01, 8.678, 11.098], [3.826, 9.34, 10.346], [7.263, 4.208, 9.367], [3.072, 6.487, 8.274], [7.533, 4.379, 7.776], [10.037, 5.383, 12.016], [8.498, 3.562, 5.461], [2.8, 2.696, 7.399], [2.312, 1.468, 9.772], [7.393, 5.799, 17.018], [5.184, 7.38, 11.606], [9.347, 2.106, 7.438], [7.524, 4.675, 6.19], [8.2, 6.073, 15.598], [7.769, 8.031, 7.519], [5.21, 2.708, 12.017], [6.704, 9.218, 7.548], [0.255, 7.08, 8.729], [9.147, 0.336, 14.524], [3.265, 4.152, 5.315], [8.193, 6.123, 5.805], [9.105, 8.671, 5.279], [4.938, 3.994, 13.017], [7.812, 6.985, 11.659], [9.071, 0.48, 9.564], [9.137, 2.742, 11.356], [9.963, 10.041, 5.591], [0.976, 9.902, 5.072], [5.645, 8.907, 6.364], [2.952, 1.328, 8.264], [5.78, 0.513, 10.762], [0.037, 2.291, 10.662], [6.363, 6.228, 11.447], [3.779, 7.821, 10.913], [1.288, 1.333, 11.041], [6.232, 2.047, 10.96], [9.592, 6.544, 9.714], [2.338, 2.895, 5.842], [7.706, 1.911, 11.639], [3.569, 6.685, 9.796], [6.488, 5.526, 9.974], [3.351, 7.867, 7.438], [0.69, 3.065, 5.71], [9.98, 10.101, 7.214], [4.397, 5.188, 5.953], [4.977, 10.211, 9.629], [5.945, 9.095, 8.98], [6.082, 5.096, 12.561], [5.934, 4.643, 5.75], [2.359, 10.478, 5.687], [3.961, 5.355, 7.521], [3.424, 9.337, 5.265], [2.252, 0.192, 7.319], [2.692, 1.472, 5.092], [4.458, 0.77, 8.527], [8.807, 7.499, 6.412], [10.143, 7.243, 7.275], [4.354, 6.725, 5.338], [0.964, 8.328, 9.514], [8.562, 3.898, 10.318], [6.29, 2.911, 9.595], [9.003, 0.622, 7.995], [7.481, 0.161, 7.565], [2.376, 7.978, 11.809], [4.171, 5.193, 22.499], [5.321, 3.442, 22.924], [8.001, 9.418, 15.539], [3.14, 5.254, 18.866], [3.068, 8.62, 18.598], [0.293, 1.451, 14.108], [0.071, 3.452, 22.928], [6.322, 10.381, 15.147], [1.275, 0.139, 15.326], [1.772, 3.396, 19.284], [2.879, 3.45, 22.875], [1.882, 5.086, 17.199], [5.642, 5.194, 21.11], [9.819, 6.344, 15.95], [3.779, 9.17, 16.635], [5.641, 8.695, 21.108], [0.068, 10.451, 22.923], [5.338, 10.282, 16.986], [8.126, 10.45, 22.874], [8.168, 8.699, 20.916], [5.642, 1.697, 21.105], [4.305, 10.321, 18.886], [2.876, 10.447, 22.871], [2.008, 1.644, 17.35], [9.553, 2.728, 12.949], [2.92, 1.702, 20.916], [1.639, 10.274, 19.149], [2.919, 8.701, 20.911], [4.12, 6.902, 18.473], [5.318, 10.446, 22.92], [5.316, 6.944, 22.923], [6.822, 8.865, 17.201], [8.02, 8.638, 18.773], [1.507, 10.452, 21.398], [3.415, 1.751, 18.762], [8.169, 5.198, 20.918], [0.067, 6.948, 22.924], [7.233, 0.01, 19.25], [8.124, 6.952, 22.874], [7.34, 1.807, 16.885], [6.76, 3.446, 21.398], [8.105, 1.733, 18.632], [1.51, 3.452, 21.4], [10.023, 1.65, 18.046], [6.952, 7.001, 19.353], [8.171, 1.701, 20.917], [9.284, 9.601, 17.272], [8.128, 3.449, 22.875], [0.47, 6.629, 17.562], [4.169, 8.695, 22.496], [9.419, 8.699, 22.502], [8.163, 5.41, 18.823], [6.756, 6.946, 21.399], [9.422, 5.198, 22.502], [2.875, 6.951, 22.867], [4.174, 1.696, 22.499], [1.356, 8.434, 17.256], [0.736, 3.277, 17.529], [6.758, 10.447, 21.398], [0.391, 8.701, 21.112], [4.291, 3.621, 18.707], [7.269, 3.536, 19.143], [7.841, 7.539, 14.93], [9.425, 7.14, 18.72], [9.423, 1.701, 22.503], [0.695, 10.442, 17.352], [0.392, 1.704, 21.112], [2.92, 5.196, 20.914], [1.505, 6.95, 21.395], [0.545, 2.923, 15.454], [1.682, 6.844, 19.291], [0.39, 5.2, 21.11], [8.151, 9.396, 10.664], [5.836, 3.767, 16.809], [10.213, 4.82, 14.166], [2.319, 3.943, 14.561], [0.934, 10.252, 11.279], [3.499, 4.681, 12.879], [1.614, 5.059, 12.043], [9.882, 4.623, 18.141], [7.429, 2.22, 14.337], [2.591, 8.96, 14.59], [3.438, 1.425, 15.047], [5.13, 3.377, 14.498], [4.581, 1.63, 17.025]]}, "structure_after_r2SCAN": {"cell_angstrom": [10.5, 10.5, 28.0], "elements": "O O O O O Si Si Si Si O Si Si O O O O O O O O Si Si O O Si Si O O O O Si O O Si Si O O Si O O Si Si Si Si O Si O O O O O O Si Si O O O Si O O O O O Si O O O O O Si O O Hf O Hf Hf Hf Hf O O O O O O O O O O O Hf O O O O O O O O O O O O O O Hf Hf Hf O O O O O Hf Hf Hf O O O O O Hf Hf Hf Hf Hf Hf O Hf O Hf Hf O O O O O Hf Hf O O Hf O O O Ag Sr Ag Ag O O Ag O Sr Ag Ag O O", "tags": "0110100111100100111001010110001111000011111110111000011100000000001110012211112111212112212221211212122112122121212112121221222211221111212221121111111111111", "positions_angstrom": [[1.5, 6.109, 8.407], [8.324, 5.254, 14.844], [1.805, 1.952, 12.46], [9.453, 1.032, 5.08], [10.274, 8.164, 11.78], [4.208, 8.184, 6.085], [9.647, 2.476, 5.875], [9.496, 6.785, 11.328], [1.098, 8.764, 11.05], [3.899, 9.401, 10.378], [7.292, 4.313, 9.368], [3.072, 6.487, 8.274], [7.533, 4.379, 7.776], [10.166, 5.527, 11.996], [8.498, 3.562, 5.461], [2.8, 2.696, 7.399], [2.336, 1.546, 9.741], [7.867, 6.442, 17.006], [5.252, 7.447, 11.568], [9.347, 2.106, 7.438], [7.524, 4.675, 6.19], [8.627, 6.66, 15.555], [7.769, 8.031, 7.519], [5.311, 2.808, 12.155], [6.704, 9.218, 7.548], [0.292, 7.139, 8.715], [9.502, 0.852, 14.52], [3.265, 4.152, 5.315], [8.193, 6.123, 5.805], [9.105, 8.671, 5.279], [5.103, 4.22, 13.005], [7.905, 7.139, 11.625], [9.068, 0.482, 9.562], [9.209, 2.908, 11.324], [9.963, 10.041, 5.591], [0.976, 9.902, 5.072], [5.645, 8.907, 6.364], [2.952, 1.328, 8.264], [5.82, 0.642, 10.768], [0.026, 2.313, 10.589], [6.476, 6.37, 11.371], [3.831, 7.856, 10.878], [1.322, 1.424, 10.998], [6.293, 2.161, 11.038], [9.629, 6.64, 9.708], [2.338, 2.895, 5.842], [7.795, 2.068, 11.668], [3.639, 6.713, 9.764], [6.58, 5.695, 9.889], [3.351, 7.867, 7.438], [0.69, 3.065, 5.71], [9.98, 10.101, 7.214], [4.397, 5.188, 5.953], [5.036, 10.279, 9.655], [5.982, 9.142, 9.002], [6.312, 5.189, 12.456], [5.934, 4.643, 5.75], [2.359, 10.478, 5.687], [3.961, 5.355, 7.521], [3.424, 9.337, 5.265], [2.252, 0.192, 7.319], [2.692, 1.472, 5.092], [4.458, 0.77, 8.527], [8.807, 7.499, 6.412], [10.143, 7.243, 7.275], [4.354, 6.725, 5.338], [1.003, 8.409, 9.459], [8.619, 4.037, 10.283], [6.295, 3.056, 9.692], [9.003, 0.622, 7.995], [7.481, 0.161, 7.565], [2.414, 7.985, 11.71], [4.71, 5.897, 22.44], [5.86, 4.146, 22.865], [8.412, 9.939, 15.497], [3.621, 5.937, 18.802], [3.661, 9.361, 18.575], [0.58, 2.008, 14.078], [0.61, 4.156, 22.869], [6.776, 10.971, 15.187], [1.653, 0.788, 15.307], [2.255, 4.098, 19.186], [3.418, 4.154, 22.816], [2.406, 5.772, 17.01], [6.181, 5.898, 21.051], [10.254, 6.985, 15.892], [4.486, 9.882, 16.797], [6.18, 9.399, 21.049], [0.607, 11.155, 22.864], [6.046, 11.142, 17.174], [8.665, 11.153, 22.814], [8.707, 9.403, 20.857], [6.181, 2.401, 21.046], [4.855, 11.098, 18.966], [3.415, 11.151, 22.812], [2.472, 2.334, 17.25], [9.691, 3.07, 12.876], [3.459, 2.406, 20.856], [2.192, 11.028, 19.091], [3.458, 9.405, 20.852], [4.617, 7.583, 18.51], [5.857, 11.15, 22.861], [5.855, 7.648, 22.864], [7.347, 9.483, 17.202], [8.57, 9.313, 18.731], [2.046, 11.156, 21.338], [3.863, 2.453, 18.71], [8.708, 5.902, 20.859], [0.606, 7.652, 22.865], [7.705, 0.701, 19.185], [8.664, 7.656, 22.815], [7.679, 2.311, 16.973], [7.299, 4.15, 21.339], [8.624, 2.432, 18.64], [2.049, 4.156, 21.341], [10.489, 2.334, 17.978], [7.505, 7.692, 19.306], [8.71, 2.405, 20.858], [9.812, 10.213, 17.217], [8.667, 4.153, 22.816], [0.98, 7.347, 17.469], [4.708, 9.399, 22.437], [9.958, 9.403, 22.442], [8.708, 6.101, 18.771], [7.295, 7.65, 21.34], [9.961, 5.902, 22.443], [3.414, 7.655, 22.808], [4.713, 2.399, 22.44], [1.941, 9.133, 17.223], [1.19, 3.934, 17.395], [7.296, 11.151, 21.339], [0.93, 9.405, 21.052], [4.782, 4.329, 18.672], [7.801, 4.229, 19.084], [8.206, 8.073, 14.838], [9.957, 7.822, 18.645], [9.962, 2.405, 22.444], [1.179, 11.095, 17.289], [0.931, 2.408, 21.053], [3.459, 5.9, 20.854], [2.044, 7.654, 21.336], [0.847, 3.514, 15.385], [2.132, 7.454, 19.212], [0.93, 5.904, 21.05], [8.196, 9.409, 10.66], [6.331, 4.443, 16.764], [10.618, 5.335, 14.164], [2.877, 5.277, 14.866], [1.071, 10.34, 11.275], [3.697, 4.967, 12.861], [1.758, 5.057, 11.984], [10.422, 5.324, 18.074], [7.692, 2.667, 14.287], [3.457, 9.999, 14.888], [3.645, 2.4, 15.107], [5.411, 3.825, 14.546], [5.03, 2.334, 17.033]]}, "run_times": ["melt and quench of 2 cells with the learned potential PET-MAD, 64 runs (157 atoms): 2,708 to 5,599 s each on 4 vCPUs (AMD EPYC, Intel Xeon).", "r²SCAN relaxation, 125 runs (157 atoms): 108 to 845 s each on 16 vCPUs (AMD EPYC, Intel Xeon).", "HSE06 single point, 4 runs (157 atoms): 424 to 968 s each on 16 vCPUs (AMD EPYC, Intel Xeon)."]}